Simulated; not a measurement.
{"formula": "WO2Cl2", "space_group": "Pmc2_1", "property": "Raman spectrum", "method": {"name": "harmonic modes at Γ, from force constants by displacements in r²SCAN+rVV10, and Born charges and Raman tensors by perturbation theory in r²SCAN, with Placzek's formula for a powder's areas at 532 nm and 300 K, off resonance", "program": "The DFT code, with our own scripts for the modes, their symmetries and their areas", "known_error": "In our tests on 40 insulators, half of 110 measured Raman lines were met within 1.4%, and nine in ten within 7%; the line of largest area was the one that is measured strongest in 8 of 10 crystals (whose spectra we took from memory), and no efficiency was set against a measured one."}, "notes": ["Strongest means of largest area. Widths aren't calculated, and a narrow line may stand taller.", "Only a few kinds of bond are examined in naming a mode's motion, so it may also stretch others.", "Polar modes are given at their transverse frequencies, with only the Raman area that is scattered within about 15 cm⁻¹ of those. Their longitudinal and oblique waves scatter at other frequencies, and are left out of the lines, the total and the shares.", "Stability away from Γ wasn't calculated.", "The values leave out spin–orbit coupling.", "The remaining notes are on the crystal's structure and ground state.", "The gap in r²SCAN+rVV10 is typically 20 to 30% too narrow, by our tests."], "caution": "Some of these results are doubtful; see the notes after them.", "values": {"lines_allowed_by_symmetry": 27, "strongest_line_cm-1": 798, "strongest_line_percent_of_area": 27, "strongest_line_efficiency_1e-9_per_cm_per_sr": 1600, "total_efficiency_1e-9_per_cm_per_sr": 5800, "lines": [{"frequency_cm-1": 51, "symmetry": "A2", "area_percent_of_strongest": "<1", "kinetic_energy_and_motion": "Cl 76%"}, {"frequency_cm-1": 61, "symmetry": "A1", "area_percent_of_strongest": 4, "kinetic_energy_and_motion": "Cl 48%, W 48%"}, {"frequency_cm-1": 72, "symmetry": "A2", "area_percent_of_strongest": "<1", "kinetic_energy_and_motion": "W 57%, Cl 35%"}, {"frequency_cm-1": 118, "symmetry": "B2", "area_percent_of_strongest": 1, "kinetic_energy_and_motion": "Cl 89%"}, {"frequency_cm-1": 125, "symmetry": "A1", "area_percent_of_strongest": 33, "kinetic_energy_and_motion": "Cl 74%, W 22%"}, {"frequency_cm-1": 128, "symmetry": "B1", "area_percent_of_strongest": "<1", "kinetic_energy_and_motion": "Cl 100%"}, {"frequency_cm-1": 129, "symmetry": "A2", "area_percent_of_strongest": 2, "kinetic_energy_and_motion": "Cl 100%"}, {"frequency_cm-1": 131, "symmetry": "B2", "area_percent_of_strongest": 4, "kinetic_energy_and_motion": "Cl 83%"}, {"frequency_cm-1": 133, "symmetry": "B1", "area_percent_of_strongest": 2, "kinetic_energy_and_motion": "Cl 100%"}, {"frequency_cm-1": 146, "symmetry": "A1", "area_percent_of_strongest": 45, "kinetic_energy_and_motion": "Cl 53%, W 45%"}, {"frequency_cm-1": 220, "symmetry": "B2", "area_percent_of_strongest": "<1", "kinetic_energy_and_motion": "W 64%, O 31%"}, {"frequency_cm-1": 271, "symmetry": "A1", "area_percent_of_strongest": 33, "kinetic_energy_and_motion": "O 91%"}, {"frequency_cm-1": 292, "symmetry": "B2", "area_percent_of_strongest": 1, "kinetic_energy_and_motion": "O 83%"}, {"frequency_cm-1": 314, "symmetry": "B1", "area_percent_of_strongest": 1, "kinetic_energy_and_motion": "O 100%"}, {"frequency_cm-1": 332, "symmetry": "A1", "area_percent_of_strongest": 11, "kinetic_energy_and_motion": "O 96%"}, {"frequency_cm-1": 336, "symmetry": "A2", "area_percent_of_strongest": 2, "kinetic_energy_and_motion": "O 60%, Cl 21%, W 19%"}, {"frequency_cm-1": 341, "symmetry": "B2", "area_percent_of_strongest": 2, "kinetic_energy_and_motion": "O 59%, Cl 33%"}, {"frequency_cm-1": 365, "symmetry": "A2", "area_percent_of_strongest": "<1", "kinetic_energy_and_motion": "O 69%, Cl 22%"}, {"frequency_cm-1": 371, "symmetry": "A2", "area_percent_of_strongest": "<1", "kinetic_energy_and_motion": "O 52%, Cl 46%"}, {"frequency_cm-1": 379, "symmetry": "B1", "area_percent_of_strongest": 4, "kinetic_energy_and_motion": "Cl 57%, W 34%"}, {"frequency_cm-1": 380, "symmetry": "A1", "area_percent_of_strongest": 26, "kinetic_energy_and_motion": "Cl 98%"}, {"frequency_cm-1": 380, "symmetry": "B2", "area_percent_of_strongest": 6, "kinetic_energy_and_motion": "Cl 62%, W 21%, O 17%"}, {"frequency_cm-1": 404, "symmetry": "B1", "area_percent_of_strongest": "<1", "kinetic_energy_and_motion": "O 80%, Cl 19%"}, {"frequency_cm-1": 710, "symmetry": "A1", "area_percent_of_strongest": 73, "kinetic_energy_and_motion": "O 95%; stretches W–O"}, {"frequency_cm-1": 780, "symmetry": "B2", "area_percent_of_strongest": 22, "kinetic_energy_and_motion": "O 95%; stretches W–O"}, {"frequency_cm-1": 798, "symmetry": "A1", "area_percent_of_strongest": 100, "kinetic_energy_and_motion": "O 96%; stretches W–O"}, {"frequency_cm-1": 1002, "symmetry": "B2", "area_percent_of_strongest": "<1", "kinetic_energy_and_motion": "O 97%; stretches W–O"}], "optical_modes_by_where_symmetry_allows_them": {"Raman": "6A2", "Raman and infrared": "8A1 + 5B1 + 8B2"}, "mean_electronic_permittivity": 3.5}, "structure": {"cell": {"a": 7.978, "b": 3.865, "c": 7.623}, "sites": [["W", "2a", 0, 0.0554, 0], ["O", "2a", 0, 0.0071, 0.2308], ["O", "2a", 0, 0.4925, 0.483], ["Cl", "4c", 0.2838, 0.0165, 0.4664]], "relaxed_in": "r²SCAN+rVV10", "starting_structure": "a calculated one from the Materials Project"}, "ground_state": {"method": "r²SCAN+rVV10", "program": "dft", "energy_above_hull_meV_per_atom": 17, "magnetic_order": "none"}, "notes_on_the_results": {"notes": ["The line at 710 cm⁻¹ is 73% as strong as the strongest, so the calculation's error could make them change places.", "In the vibration at 798 cm⁻¹, with the largest move of an atom taken as 0.1 Å, the first-order changes of length include −0.06 to +0.11 Å for W–O (1.75 to 2.07 Å long, and changing most at 1.75).", "For the three strongest lines, the sites with at least 15% of the kinetic energy are: O2 (71%) and O1 (25%) in the A1 line at 798 cm⁻¹; O1 (68%) and O2 (27%) in the A1 line at 710 cm⁻¹; Cl (53%) and W (45%) in the A1 line at 146 cm⁻¹. An element's sites are numbered in the structure's order.", "With a least direct gap of only 2.54 eV in r²SCAN+rVV10, the Raman strengths are rough, and in our test a gap of 1.2 eV gave ZnO the wrong strongest line. They grow fast as a gap narrows, so any error in the gap shows in them, and a laser of 2.33 eV that is near the real gap, or above it, gives other strengths, by resonance.", "The remaining notes are on the crystal's structure and ground state.", "The crystal lies 17 meV per atom above another structure of this formula, one from our own calculations in space group Cc."]}, "run_times": {"this_property": ["r²SCAN+rVV10 finite-difference Γ-point phonons with their ground state (10 atoms, 72 k-points): 45 s on 16 vCPUs (AMD EPYC).", "r²SCAN DFPT permittivity and Born charges with their ground state (10 atoms, 72 k-points, further k-points of its own for the field's response): 21 s on 16 vCPUs (AMD EPYC).", "r²SCAN DFPT Raman tensors and χ⁽²⁾ with their ground state (10 atoms, 54 k-points, further k-points of its own for the field's response): 1.7 min on 16 vCPUs (AMD EPYC).", "Together these used 45 vCPU-minutes."]}}